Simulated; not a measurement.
{"formula": "Sc5Pb3", "space_group": "P6_3/mcm", "property": "orbital make-up of the electronic states", "method": {"name": "r²SCAN, with Löwdin's projections of the states", "program": "our DFT code", "known_error": "In our tests on 61 crystals, our DFT code and VASP agreed within 0.05 eV on a centre and 1 point on a share nine times in ten, but another choice of orbitals often changes a share by 10 to 60% of itself, and typically moves a centre by 0.1 eV, or by 0.3 for an early metal's d and 0.7 for a metal's p."}, "notes": ["Our DFT code projects the states on free atoms' orbitals, made orthogonal by Löwdin's method, and our own script averages over energy, so counts and shares are approximate.", "A shell's centre is the mean energy of the middle 80% of its filled states, over all its element's atoms, and its marks are the means around their 10% and 90% points. Its count includes its share of the bonds, so a formally empty shell has one too.", "Energies are from the Fermi level, and states are counted down to −17 eV. A shell may have gaps between its marks, so its centre is a mean and needn't be a level. Weight in a distant band can pull a mark far out, and the centre too.", "Densities of states are of both spins, and are converged to about 5%, except beside narrow peaks and in dips. Those at the Fermi level are averaged over about 0.1 eV, so beside a steep edge they take in its tail.", "The rest of the states lies in shells that aren't named, such as most elements' outer s, or in no orbital, as between the atoms. Most metals' empty p shells aren't projected on, so their neighbours' counts and shares take in part of that weight.", "The d shell of Sc is wide enough to take in part of the neighbours' states, so its weight in the filled states and at the Fermi level can be too high.", "These states are calculated without spin–orbit coupling, which would split Pb 6p."], "caution": "The crystal's structure or ground state is in some doubt; see the notes after the results.", "structure": {"cell": {"a": 8.509, "c": 6.188}, "sites": [["Sc", "4d", "1/3", "2/3", 0], ["Sc", "6g", 0.2361, 0, 0.25], ["Pb", "6g", 0.6072, 0, 0.25]], "relaxed_in": "r²SCAN", "starting_structure": "a measured one from the Crystallography Open Database"}, "values": {"filled_shells": {"Sc 3d": {"electrons_per_atom": 1.8, "centre_eV": -1.46, "lower_mark_eV": -4.8, "upper_mark_eV": -0.3}, "Pb 6s": {"electrons_per_atom": 1.5, "centre_eV": -9.19, "lower_mark_eV": -10.1, "upper_mark_eV": -7.0}, "Pb 6p": {"electrons_per_atom": 3.4, "centre_eV": -2.46, "lower_mark_eV": -4.1, "upper_mark_eV": -1.0}}, "states_at_the_fermi_level_per_eV_per_atom": 0.57, "mean_states_per_eV_per_atom_in_ranges_from_the_fermi_level": {"−1.5 to 0 eV": 0.67, "−0.3 to 0 eV": 0.43, "0 to 0.3 eV": 0.86, "0 to 1.5 eV": 1.02}, "shares_at_the_fermi_level_percent": {"Sc 3d": 90, "Pb 6p": 4, "the rest": 6}, "states_at_the_fermi_level_per_eV_per_atom_of_its_element": {"Sc 3d": 0.81, "Pb 6s": 0.004, "Pb 6p": 0.056}}, "ground_state": {"method": "r²SCAN", "program": "our DFT code", "energy_above_hull_meV_per_atom": 0, "magnetic_order": "ferromagnetic", "kind_of_order_is_decided_in_this_method": false}, "notes_on_the_results": {"notes": ["Within 1.5 eV of the Fermi level the density of states, per eV and atom and averaged over about 0.1 eV, is highest (1.39) at +0.85 eV. Within 1.5 eV of the Fermi level it is lowest (0.39) at −0.25 eV.", "The remaining notes are on the crystal's structure and ground state.", "The magnetic order is undecided, since the lowest states are too close to rank with confidence. DFT often gives a metal weak moments that the real one lacks, so this one's may not be real."]}, "run_times": {"this_property": ["Our DFT code, r²SCAN single point with density of states (16 atoms, 150 k-points, 891-point k-mesh for the density of states, spin-polarised): 74 s on 16 vCPUs (AMD EPYC)."]}}